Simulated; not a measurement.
{"formula": "Na2GeIr2S6", "space_group": "C2/m", "property": "relaxed structure and formation energy", "method": {"name": "r²SCAN", "program": "dft", "known_error": "On compounds other than oxides and halides in our tests, it missed measured formation enthalpies by 0.06 eV per atom and volumes by 1.6% on average. Its competing phases and elements may have used any of our builds. Put on one zero, their energies agreed within 0.13 meV per atom in nine of ten, but about one magnetic run in fifty ended in another state."}, "notes": ["A learned potential took the relaxation's first steps, and DFT finished it. No distortion of lower symmetry was looked for, except any that an order of spins or orbitals brings, so the crystal may be unstable against one.", "The values with spin–orbit coupling rest on a further run, with no atom moved. All the others leave it out.", "The hull is built from a list of measured and predicted phases of these elements, in the same method. Most of those were relaxed by a learned potential and then loosely by DFT, which in a few left the potential's cell as it was.", "In our tests the cohesive energies of 22 transition metals missed by 0.4 eV per atom on average, and a compound carries its elements' errors in proportion.", "A label such as S1 counts that element's sites, in the structure's order.", "Our list of phases has no other structure of this formula, so none was compared.", "The gap in r²SCAN is typically 20 to 30% too narrow, by our tests."], "values": {"formation_energy_eV_per_atom": -0.804, "energy_above_hull_meV_per_atom": 0, "cohesive_energy_eV_per_atom": 4.26, "band_gap_eV": 1.98, "gap_is_direct": false, "least_direct_gap_eV": 1.99, "density_g_per_cm3": 5.37, "volume_Å3_per_atom": 19.57, "magnetic_order": "none", "formation_energy_with_spin_orbit_eV_per_atom": -0.805, "band_gap_with_spin_orbit_eV": 1.89, "least_direct_gap_with_spin_orbit_eV": 1.95, "dimensions_of_bonding": 3, "is_polar": false, "nearest_neighbours_Å": {"Ir–S": 2.37, "Ge–S": 2.43, "Na–S": 2.85}, "neighbours": {"Na": "6 S (2 at 2.85 and 4 at 2.89 Å) [NaS₆ octahedron, angles 75 to 104°]", "Ge": "6 S (2 at 2.43 and 4 at 2.46 Å) [GeS₆ octahedron, angles 83 to 97°]", "Ir": "6 S (2 at 2.37, 2 at 2.38 and 2 at 2.39 Å) [IrS₆ octahedron, angles 83 to 96°]", "S1": "2 Ir at 2.39 Å, 1 Ge at 2.43 Å and 2 Na at 2.89 Å", "S2": "2 Ir at 2.37 and 2.38 Å, 1 Ge at 2.46 Å and 2 Na at 2.85 and 2.89 Å"}, "shortest_distances_of_other_pairs_Å": {"Na–Na": 3.55, "Ir–Ir": 3.55, "Ge–Ir": 3.56, "Na–Ge": 3.85, "Na–Ir": 3.85}, "lowest_mixture_of_other_formulas": [{"formula": "NaIr4S8", "space_group": "Cm", "share_of_atoms": 0.525, "formation_energy_eV_per_atom": -0.637, "structure_is_by_analogy": true}, {"formula": "Na2GeS3", "space_group": "P2_1/c", "share_of_atoms": 0.242, "formation_energy_eV_per_atom": -1.001, "structure_is_from": "the Materials Project"}, {"formula": "Na6Ge2S7", "space_group": "C2/c", "share_of_atoms": 0.151, "formation_energy_eV_per_atom": -1.096, "structure_is_from": "the Materials Project"}, {"formula": "Ge3Ir2S3", "space_group": "R-3", "share_of_atoms": 0.081, "formation_energy_eV_per_atom": -0.591, "structure_is_from": "OQMD"}], "energy_above_that_mixture_meV_per_atom": -13}, "structure": {"cell": {"a": 6.151, "b": 10.737, "c": 6.833, "beta": 107.48}, "sites": [["Na", "4g", 0, 0.1651, 0], ["Ge", "2c", 0, 0, 0.5], ["Ir", "4h", 0, 0.3328, 0.5], ["S", "4i", 0.2766, 0, 0.3109], ["S", "8j", 0.2337, 0.1717, 0.6903]], "relaxed_in": "r²SCAN", "before_relaxation": {"source": "a calculated one from the Alexandria database", "space_group": "C2/m", "cell": {"a": 6.209, "b": 10.855, "c": 6.898, "beta": 107.55}, "sites": [["Na", "4g", 0, 0.1647, 0], ["Ge", "2c", 0, 0, 0.5], ["Ir", "4h", 0, 0.3329, 0.5], ["S", "4i", 0.2792, 0, 0.3134], ["S", "8j", 0.2341, 0.173, 0.6883]]}}, "notes_on_the_results": {"notes": ["Through its 6 S, Na shares edges with 3 Na, 2 Ge and 4 Ir, and corners with 2 Ge and 4 Ir. Through its 6 S, Ge shares edges with 4 Na and 6 Ir, and corners with 4 Na. Through its 6 S, Ir shares edges with 4 Na, 3 Ge and 3 Ir, and corners with 4 Na.", "The formation energy is relative to bcc Na, diamond Ge, fcc Ir and orthorhombic S₈.", "No moments survive from a start with parallel spins.", "The band gap is indirect, from a point near k = (0.56, 0, −0.64) to a point near k = (0.61, 0, −0.6). At their nearest, the two edges' k-points lie 0.08 Å⁻¹ apart. The least direct gap lies at a point near k = (0.6, 0, −0.6). Here k is in the reciprocal axes of the conventional cell."]}, "run_times": {"relaxation_and_ground_state": ["The learned potential PET-MAD, first guess at the structure, which DFT may not use (11 atoms): 11 s on 4 vCPUs (Intel Xeon).", "r²SCAN single point, 3 runs (11 atoms): from 7 s (30 k-points) to 16 s (180 k-points) on 4 vCPUs, summing to 35 s.", "r²SCAN relaxation (11 atoms, 45 k-points, 5 steps): 13 s on 4 vCPUs (AMD EPYC).", "r²SCAN single point with band energies (11 atoms, 45 k-points, bands at 98 k-points): 7 s on 16 vCPUs (AMD EPYC).", "r²SCAN single point with band energies, 2 runs (11 atoms, 45 k-points): 9 s (bands at 15 k-points) and 24 s (bands at 29 k-points) on 4 vCPUs (Intel Xeon).", "r²SCAN+SOC single point with band energies (11 atoms, 30 k-points, bands at 14 k-points): 5 s on 16 vCPUs (AMD EPYC).", "Together these used 9.3 vCPU-minutes."]}}